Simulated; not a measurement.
{"material": "amorphous P₀.₆Sc₀.₄O₂.₁ on GaN", "family": "amorphous insulators on GaN and silicon carbide", "design": {"channel": "GaN", "host": "P", "guest": "Sc", "share": 0.4, "nitrogen": 0}, "what": "band alignment of amorphous P₀.₆Sc₀.₄O₂.₁ on GaN(0001)", "method": "The line-up is the mean of 10 stacks in r²SCAN, and the insulator's edges are the median of 6 vibrating cells in dielectric-dependent PBE0. All were quenched with the learned potential PET-MAD. The channel's edges are HSE06's, with spin–orbit coupling. The code is our DFT code, but for the channel's lattice and spin–orbit shift and the permittivity, which are VASP's. The interfaces are abrupt, with no interlayer. A stack has a gap if r²SCAN gives it over 0.3 eV at its one k-point. The others are averaged in, and the barriers are unsound if they are the majority. The optical permittivity is from r²SCAN in VASP.", "check_against_measurements": {"summary": "Barriers for holes were compared with 18 photoemission values from three groups, mostly of simple oxides on GaN. A change of insulator within one group's values was 0.63 eV off, against 1.03 eV for predicting no change, but among the metal oxides alone it was hardly better than predicting no change. Barriers for electrons failed the same check (1.6 eV off, no better than no change), and oxynitrides, the interface's own dipole and the other properties are unchecked.", "properties": {"barrier for holes": {"bar": "missed, with an error in a change of 0.63 eV, where 0.5 was allowed and predicting no change gives 1.03", "least_change_taken_as_resolved": "0.65 eV"}}, "failed": {"barrier for electrons": "an error in a change of 1.63 eV, against a bar of 0.50 and 1.60 for predicting no change"}}, "known_limit": "Against 12 measured cases on GaN and SiC, ten of this method's conduction edges were within about 0.8 eV, as often high as low. MgO's was about 3 eV too low, and that of an oxide of Al and Ti 1.5 eV too high. So a change in the barrier for electrons between insulators was no better than predicting none.", "caveats": ["By our own rule, a cell is partly crystallised if its cations' strongest Bragg peak is over half a perfect crystal's. Glassy ones have 0.15 to 0.4 of it, and some lie between.", "The hybrid's gaps of these glasses can miss those of real films by about 2 eV either way. Silica's is 9.9 eV against a measured 8.9 (Afanas'ev and Stesmans, 2000), and MgO's barriers on GaN are 2.3 eV for holes and 0.1 for electrons, against a measured 1.2 and 2.8 (Supardan and colleagues, 2019)."], "percent_of_stacks_with_a_gap": 100.0, "channel_gap_ev": 3.154, "values": {"electron_barrier_ev": 4.053, "hole_barrier_ev": 1.424, "insulator_gap_ev": 8.631, "density_g_cm3": 2.367, "optical_permittivity": 2.433}, "standard_errors_of_sampling": {"electron_barrier_ev": 0.143, "hole_barrier_ev": 0.164, "insulator_gap_ev": 0.121, "density_g_cm3": 0.089, "optical_permittivity": 0.075}, "partly_crystallised_but_counted_with_the_rest": {"stacks": "0 of 10", "cells_of_the_glass": "0 of 6"}, "definitions": "The barrier for holes is the channel's valence edge less the insulator's, and that for electrons is the insulator's conduction edge less the channel's. By our own rule, the glass's valence edge passes over one filled level for every 20 anions, which in oxides usually puts it 0.2 to 0.7 eV under the highest, and with nitrogen can put it further. Its conduction edge passes over up to as many empty levels that are spread over fewer than ten atoms.", "run_times": ["r²SCAN and HSE06 on the channel's crystal in our DFT code (4 atoms): 11 s on 16 vCPUs (Intel Xeon).", "melt, quench and vibrations of the glass with PET-MAD, 6 runs (112 atoms): 1,567 to 2,233 s each on 4 vCPUs (AMD EPYC, Intel Xeon).", "r²SCAN relaxation of the glass in our DFT code, 6 runs (112 atoms): 344 to 1,344 s each on 16 vCPUs (Intel Xeon).", "levels of the glass in our DFT code, once with HSE06 and twice with dielectric-dependent PBE0, 6 runs (112 atoms): 433 to 582 s each on 16 vCPUs (Intel Xeon).", "melt and quench of the insulator on the channel with PET-MAD, 10 runs (295 atoms): 1,444 to 1,833 s each on 16 vCPUs (AMD EPYC).", "r²SCAN relaxation of the stack in our DFT code, 10 runs (385 atoms): 438 to 1,100 s each on 16 vCPUs (Intel Xeon)."]}